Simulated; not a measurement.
{"formula": "NiIr2O6", "space_group": "P321", "property": "magnetic moments under pressure", "method": {"name": "r²SCAN+U (U = 2.4 eV on Ni), from cells of slightly less and more volume with the shape and atoms relaxed, at 0 K", "program": "dft", "known_error": "In our tests of r²SCAN on three strongly magnetic metals, the net moment's fall with pressure was within 12% of the measured one in two of them, but three times too small in YFe₂, and in 29 crystals whose d ln m/d ln V was 1 or more, another meta-GGA found no magnetic order in half, and typically differed by a factor of two in the rest."}, "notes": ["The values leave out spin–orbit coupling.", "The remaining notes are on the crystal's structure and ground state.", "The magnetic orders were compared without spin–orbit coupling, which is strong on Ir, and can change which is lowest.", "r²SCAN+U can choose the wrong magnetic order, or give one to a crystal that really has none."], "caution": "The crystal's structure or ground state is in some doubt; see the notes after the results.", "values": {"log_moment_slope_with_log_volume": 1.66, "hydrostatic_bulk_modulus_GPa": 236}, "structure": {"cell": {"a": 8.576, "c": 4.277}, "sites": [["Ni", "1a", 0, 0, 0], ["Ni", "2d", "1/3", "2/3", 0.4949], ["Ir", "3e", 0.3463, 0, 0], ["Ir", "3f", 0.6803, 0, 0.5], ["O", "6g", 0.1039, 0.2223, 0.2415], ["O", "6g", 0.1105, 0.5695, 0.2488], ["O", "6g", 0.2161, 0.4434, 0.741]], "relaxed_in": "r²SCAN+U (U = 2.4 eV on Ni)", "starting_structure": "a calculated one from the Alexandria database"}, "ground_state": {"method": "r²SCAN+U", "program": "dft", "energy_above_hull_meV_per_atom": 77, "magnetic_order": "ferrimagnetic"}, "notes_on_the_results": {"notes": ["With 2% less and more volume (steps of 0.02 in ln V), and the shape and atoms relaxed, in the same magnetic order, the pressure changes by +4.92 and −4.53 GPa, which is a bulk modulus of 236 GPa. Each 1% of volume changes a by 0.25% and c by 0.50%.", "The integral of the spin density's size, which is 0.52 μB per atom, changes by −3.59% when squeezed and by +3.07% when stretched, so d ln m/d ln V is 1.66. The net moment changes by −0.106 and +0.084 μB per formula unit.", "The remaining notes are on the crystal's structure and ground state.", "The crystal lies 77 meV per atom above another structure of this formula, one built by analogy with a form of NiSb₂O₆, in space group P4_2/mnm.", "The crystal comes out as a metal with its U, which suits insulators: a U favours moments, and an order of charges or orbitals that would open a gap can be missed.", "Spin–orbit coupling takes the ground state's density of states at the Fermi level from 0.45 to 0.61 per eV per atom. So large a change may come from a sharp peak, and is then unreliable."]}, "run_times": {"this_property": ["r²SCAN+U relaxation in a fixed cell, 5 runs (27 atoms, 360 k-points, spin-polarised): from 73 s (2 steps) to 2.7 min (5 steps) on 16 vCPUs (AMD EPYC), summing to 9.6 min."]}}